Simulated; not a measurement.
{"formula": "Na2(NH3)8P3H3", "space_group": "P2_1/m", "property": "relaxed structure and formation energy", "method": {"name": "r²SCAN+rVV10", "program": "dft", "known_error": "On molecular and organic crystals with hydrogen in our tests, none with a Hubbard U, it put 14 formation energies 0.1 eV per atom below their measured enthalpies, and made volumes 5% too small, on average. Its competing phases and elements may have used any of our builds. Put on one zero, their energies agreed within 0.13 meV per atom in nine of ten, but about one magnetic run in fifty ended in another state."}, "notes": ["The hull is built from a list of measured and predicted phases of these elements, in the same method. Most of those were relaxed by a learned potential and then loosely by DFT, which in a few left the potential's cell as it was.", "The formation energy leaves out zero-point energy, which matters with so much hydrogen, and in our tests those of compounds rich in N–H bonds lay 0.06 to 0.19 eV per atom below their measured enthalpies.", "The cohesive energy is relative to free atoms, and not to free molecules.", "A label such as Na1 counts that element's sites, in the structure's order.", "The formation energy is relative to bcc Na, black P (measured enthalpies usually start from red P or else from white P, which lies higher), N₂ molecules and H₂ molecules.", "Our list of phases has no other structure of this formula, so none was compared.", "In a crystal of molecules, the gap in r²SCAN+rVV10 was typically 35 to 45% narrower than by G₀W₀ in our tests."], "values": {"formation_energy_eV_per_atom": -0.356, "energy_above_hull_meV_per_atom": 0, "cohesive_energy_eV_per_atom": 3.22, "band_gap_eV": 2.71, "gap_is_direct": false, "least_direct_gap_eV": 2.74, "density_g_per_cm3": 1.23, "volume_Å3_per_atom": 9.42, "magnetic_order": "none", "dimensions_of_bonding": 0, "is_polar": false, "nearest_neighbours_Å": {"N–H": 1.02, "P–H": 1.43, "Na–N": 2.46}, "neighbours": {"Na1": "3 N (1 at 2.47 and 2 at 2.49 Å) and 2 P at 3.07 Å [distorted NaN₃P₂ square pyramid; 1 more P at 3.54 Å]", "Na2": "5 N at 2.46 to 2.50 Å and 9 H at 2.78 to 2.95 Å", "P1": "1 H at 1.43 Å and 2 P at 2.20 Å (P–P–P 114°)", "P2": "1 H at 1.43 Å, 1 P at 2.20 Å and 1 Na at 3.07 Å", "N1, N2, N3, N4, N5 and N6": "3 H at 1.02 Å and 1 Na at 2.46 to 2.50 Å", "H1": "1 N at 1.02 Å, facing 2 N at 2.50 Å (N–H···N 121°)", "H2": "1 P at 1.43 Å and 1 Na at 2.78 Å", "H3": "1 N at 1.02 Å, facing 1 N at 3.08 Å (N–H···N 119°, beyond van der Waals contact)", "H4, H5, H6, H12, H13, H14 and H16": "1 N at 1.02 Å", "H7 and H11": "1 N at 1.02 Å, facing 1 N at 2.97 Å (N–H···N 117 to 133°, beyond van der Waals contact)", "H8, H9 and H10": "1 N at 1.02 Å, facing 1 N at 2.53 to 2.74 Å (N–H···N 116 to 150°)", "H15": "1 P at 1.43 Å"}, "lowest_mixture_of_other_formulas": [{"formula": "NH3", "space_group": "P2_13", "share_of_atoms": 0.8, "formation_energy_eV_per_atom": -0.365, "structure_is_from": "the Materials Project"}, {"formula": "NaPH2", "space_group": "C2/c", "share_of_atoms": 0.125, "formation_energy_eV_per_atom": -0.272, "structure_is_from": "Alexandria"}, {"formula": "Na3P7", "space_group": "P2_12_12_1", "share_of_atoms": 0.062, "formation_energy_eV_per_atom": -0.385, "structure_is_by_analogy": true}, {"formula": "H2", "space_group": "I4/mmm", "share_of_atoms": 0.013, "formation_energy_eV_per_atom": -0.004, "structure_is_from": "the Materials Project"}], "energy_above_that_mixture_meV_per_atom": -7}, "measured": ["The calculation began from the structure of COD 7010637 (Korber and Aschenbrenner, Journal of the Chemical Society Dalton Transactions, 2001, doi:10.1039/b101533h).", "Measured: volume 10.16 Å³/atom (123 K, diffraction)."], "structure": {"cell": {"a": 7.223, "b": 10.07, "c": 10.408, "beta": 95.47}, "sites": [["Na", "2e", 0.1253, 0.25, 0.0024], ["Na", "2e", 0.1637, 0.25, 0.5483], ["P", "2e", 0.4853, 0.25, 0.2583], ["P", "4f", 0.333, 0.0668, 0.2026], ["N", "2e", 0.4221, 0.25, 0.7208], ["N", "2e", 0.783, 0.25, 0.9943], ["N", "2e", 0.8674, 0.25, 0.6548], ["N", "2e", 0.9847, 0.25, 0.3328], ["N", "4f", 0.1458, 0.0611, 0.8501], ["N", "4f", 0.2393, 0.0095, 0.5358], ["H", "2e", 0.3526, 0.25, 0.8012], ["H", "2e", 0.4537, 0.25, 0.3915], ["H", "2e", 0.7248, 0.25, 0.0799], ["H", "2e", 0.7625, 0.25, 0.5823], ["H", "2e", 0.844, 0.25, 0.3084], ["H", "4f", 0.0353, 0.0019, 0.8655], ["H", "4f", 0.035, 0.1704, 0.2862], ["H", "4f", 0.1577, 0.6693, 0.2902], ["H", "4f", 0.1385, 0.0747, 0.7529], ["H", "4f", 0.1469, 0.5665, 0.5373], ["H", "4f", 0.263, 0.0066, 0.8725], ["H", "4f", 0.2715, 0.6697, 0.0554], ["H", "4f", 0.2907, 0.0052, 0.4477], ["H", "4f", 0.3476, 0.513, 0.6026], ["H", "4f", 0.4441, 0.0378, 0.0995], ["H", "4f", 0.5054, 0.1679, 0.7281]], "relaxed_in": "r²SCAN+rVV10", "before_relaxation": {"source": "a measured one from the Crystallography Open Database", "space_group": "P2_1/m", "cell": {"a": 7.34, "b": 10.251, "c": 10.873, "beta": 96.5}, "sites": [["Na", "2e", 0.1237, 0.25, 0.0125], ["Na", "2e", 0.1627, 0.25, 0.5551], ["P", "2e", 0.4907, 0.25, 0.2605], ["P", "4f", 0.3373, 0.0711, 0.2058], ["N", "2e", 0.4167, 0.25, 0.7276], ["N", "2e", 0.7833, 0.25, 0.9958], ["N", "2e", 0.8803, 0.25, 0.6629], ["N", "2e", 0.9927, 0.25, 0.3421], ["N", "4f", 0.1367, 0.0632, 0.8635], ["N", "4f", 0.2456, 0.0158, 0.534], ["H", "2e", 0.386, 0.25, 0.806], ["H", "2e", 0.467, 0.25, 0.383], ["H", "2e", 0.739, 0.25, 0.06], ["H", "2e", 0.792, 0.25, 0.609], ["H", "2e", 0.871, 0.25, 0.318], ["H", "4f", 0.035, 0.015, 0.86], ["H", "4f", 0.038, 0.18, 0.306], ["H", "4f", 0.15, 0.68, 0.306], ["H", "4f", 0.152, 0.067, 0.787], ["H", "4f", 0.167, 0.549, 0.528], ["H", "4f", 0.213, 0.022, 0.893], ["H", "4f", 0.268, 0.681, 0.046], ["H", "4f", 0.286, 0.012, 0.47], ["H", "4f", 0.347, 0.509, 0.595], ["H", "4f", 0.451, 0.028, 0.123], ["H", "4f", 0.488, 0.185, 0.73]]}}, "notes_on_the_results": {"notes": ["DFT reaches this structure both by itself and after a learned potential has taken the relaxation's first steps. No distortion of lower symmetry was looked for, except any that an order of spins or orbitals brings, so the crystal may be unstable against one.", "Its volume ends 7% smaller than in the measured structure from which it began. The calculation leaves out thermal and zero-point expansion.", "The strongest bonds, judged by their lengths, form separate Na₂P₃N₈H₂₇ groups, and the shortest contact between those is H–H at 2.16 Å. Between atoms other than H it is N–N at 3.15 Å.", "The relaxed crystal is itself among the listed phases, and the Materials Project or the COD lists a sample in its space group.", "No moments survive from a start with parallel spins.", "The band gap is indirect, from the zone-boundary point k = (0.5, 0, −0.5) to a point near k = (0.16, 0, 0.23). The least direct gap lies at a point near k = (0.17, 0, 0.24). Here k is in the reciprocal axes of the conventional cell."]}, "run_times": {"relaxation_and_ground_state": ["The learned potential PET-MAD, first guess at the structure, which DFT may not use (80 atoms): 54 s on 4 vCPUs (AMD EPYC).", "r²SCAN+rVV10 single point, 2 runs (80 atoms, spin-polarised): 8 s (12 k-points) and 18 s (16 k-points) on 16 vCPUs.", "r²SCAN+rVV10 relaxation, 3 runs (80 atoms): from 16 s (12 k-points, 9 steps) to 38 s (16 k-points, 13 steps) on 16 vCPUs, summing to 70 s.", "r²SCAN+rVV10 single point with band energies, 3 runs (80 atoms, 16 k-points): from 11 s (bands at 30 k-points) to 35 s (bands at 33 k-points) on 16 vCPUs, summing to 59 s.", "Together these used 45 vCPU-minutes."]}}